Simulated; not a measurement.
{"formula": "WFeRhIr", "space_group": "I-4m2", "property": "optical response and colour of a metal", "method": {"name": "r²SCAN", "program": "dft", "known_error": "In our tests on 21 metals, its reflectance near 633 nm missed the measured one by 4 percentage points in the median, but by 19 to 28 in copper, TiN and AuAl₂, and in an earlier test by 38 in VN."}, "notes": ["The spectrum is that of independent particles, without local fields or spin–orbit coupling. The free electrons' damping isn't calculated, but taken as 0.1 eV. The transitions between bands are smeared by 0.1 eV, and their lifetimes, which would smooth peaks and dips, are left out.", "A reflectance is a flat surface's at normal incidence, and the colour is that of its mirror reflection in daylight. They and ε are means over polarisations. The film is free-standing and has that mean ε, and the sunlight is AM1.5G. The sphere is far smaller than the wavelength, and a value for a range is a mean over photon energy.", "These are the figures of the magnetic order that is given, and can change much with that order. The plasma energy and colour can be far off if the moments are false.", "The lowest plasmon is taken as the first energy at which ε₁ rises through zero with an ε₂ under 2, or under 5 if that zero is sharp.", "The remaining notes are on the crystal's structure and ground state.", "r²SCAN puts the magnetic metals Cr, Fe and Co too low in energy beside many of their compounds, so one that has been made can seem unstable, most of all where that element is among its competing phases.", "r²SCAN can give a metal moments that are too large, or that the real one lacks, and can choose the wrong order."], "structure": {"cell": {"a": 3.869, "c": 7.442}, "sites": [["W", "2a", 0, 0, 0], ["Fe", "2b", 0, 0, 0.5], ["Rh", "2c", 0, 0.5, 0.25], ["Ir", "2d", 0, 0.5, 0.75]], "relaxed_in": "r²SCAN", "starting_structure": "a calculated one from the Alexandria database"}, "values": {"unscreened_plasma_energy_of_free_electrons_eV": 5.7, "least_unscreened_plasma_energy_over_polarisations_eV": 5.62, "polarisation_of_plasmon_and_onset": "none, as they are those of the mean ε", "lowest_plasmon_eV": null, "interband_onset_eV": null, "reflectance_percent": {"450 nm": 58, "550 nm": 60, "633 nm": 58, "650 nm": 58}, "permittivity_at_633_nm": {"ε1": 13, "ε2": 34}, "interband_ε2": {"0.5 eV": 46, "0.75 eV": 24, "1 eV": 25, "1.25 eV": 29, "1.5 eV": 29, "2 eV": 34, "3 eV": 29, "5 eV": 10}, "colour_CIELAB": {"L*": 81, "a*": -1, "b*": 1, "C*": 2}, "sunlight_absorbed_by_an_opaque_piece_percent": 40, "daylight_through_a_10_nm_film_percent": 12, "width_of_hyperbolic_range_eV": 0.0, "absorption_of_a_small_sphere_in_water_um2_per_um3": {"400 to 700 nm": 7.7, "700 to 1350 nm": 4.0}, "mean_interband_ε2_from_800_to_2500_nm": 28}, "ground_state": {"method": "r²SCAN", "program": "dft", "energy_above_hull_meV_per_atom": 47, "magnetic_order": "ferromagnetic"}, "notes_on_the_results": {"notes": ["The free electrons' plasma energy is 5.70 eV (5.6 across c and 5.8 along c). The mean ε₁ first rises through zero at 0.98 eV, but with an ε₂ of 28 that is too damped to count as a plasmon. The mean ε has no plasmon up to 24 eV.", "Up to 8 eV, the mean ε₂ of the transitions between bands has a local peak of 36 at 2.1 eV. It is already over 1 at 0.3 eV, the lowest energy that is looked at, so no onset is given.", "At 633 nm, depending on the polarisation, it reflects 59% across c and 55% along c, a contrast of 4 points.", "The absorption of a small sphere of it in water has no strong, clear peak between 0.5 and 5 eV, but rises to 46 μm² per μm³ by 5 eV. The sphere's plasmon needs ε₁ near −3.5 and a small ε₂.", "From 3.02 eV to 3.65 eV, ε₁ is negative for one polarisation and positive for another, and that is the widest of several such stretches. But to count as hyperbolic it has to be larger in size than ε₂ in both, and no such range is 0.05 eV wide. Within that stretch it comes nearest at 3.30 eV, where ε is −4.9 + 30i across c and 4.6 + 28i along c."]}, "run_times": {"this_property": ["r²SCAN single point with independent-particle optics (4 atoms, 3,888 k-points, 972-point k-mesh for the optics, 72 bands, k·p interpolation between the k-points, spin-polarised): 2.2 min on 4 vCPUs (AMD EPYC)."]}}